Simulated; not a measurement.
{"formula": "CuCrS2", "space_group": "P3m1", "property": "altermagnetism and spin splitting", "method": {"name": "r²SCAN", "program": "dft", "known_error": "Its classing of a given order agreed with a second analysis for all 137 antiferromagnets in our tests, so it is as sure as the calculated order and structure."}, "notes": ["The remaining notes are on the crystal's structure and ground state.", "r²SCAN can choose the wrong magnetic order, or give one to a crystal that really has none."], "caution": "The crystal's structure or ground state is in some doubt; see the notes after the results.", "values": {"is_altermagnet": false, "largest_spin_moment_within_a_sphere_μB": 2.8}, "measured": ["Measured on CrCuS2 (R3m): ordered moment 2.37 μB (for Cr, by neutron diffraction)."], "structure": {"cell": {"a": 3.545, "c": 6.008}, "sites": [["Cu", "1a", 0, 0, 0], ["Cr", "1b", "1/3", "2/3", 0.4276], ["S", "1a", 0, 0, 0.6336], ["S", "1c", "2/3", "1/3", 0.1913]], "relaxed_in": "r²SCAN", "starting_structure": "a calculated one from the Open Quantum Materials Database"}, "ground_state": {"method": "r²SCAN", "program": "dft", "energy_above_hull_meV_per_atom": 37, "magnetic_order": "antiferromagnetic"}, "notes_on_the_results": {"notes": ["In the calculated order, spins are parallel out to 3.55 Å, and opposed in all of the Cr–Cr pairs at 6.01 Å and in none at 6.14 Å. The real crystal's pattern can be another.", "It isn't an altermagnet, since a translation takes one spin's atoms to the other's, which makes the two spins' bands the same at every k-point. None of the orders that were searched is one.", "The remaining notes are on the crystal's structure and ground state.", "Another structure of this formula, a measured one (COD 9012113) in space group R3m, lies 27 meV per atom below the crystal.", "Without a U, the gap in r²SCAN of a compound with moments on an open d shell can be several times too narrow."]}}